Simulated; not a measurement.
{"formula": "RbPdAlF6", "space_group": "Pnma", "property": "orbital make-up of the electronic states", "method": {"name": "r²SCAN, with Löwdin's projections of the states", "program": "our DFT code", "known_error": "In our tests on 61 crystals, our DFT code and VASP agreed within 0.05 eV on a centre and 1 point on a share nine times in ten, but another choice of orbitals often changes a share by 10 to 60% of itself, and typically moves a centre by 0.1 eV, or by 0.3 for an early metal's d and 0.7 for a metal's p."}, "notes": ["Our DFT code projects the states on free atoms' orbitals, made orthogonal by Löwdin's method, and our own script averages over energy, so counts and shares are approximate.", "A shell's centre is the mean energy of the middle 80% of its filled states, over all its element's atoms, and its marks are the means around their 10% and 90% points. Its count includes its share of the bonds, so a formally empty shell has one too.", "What a shell has below the lowest energy that is counted, as in the 2s bands of N, O and F, is left out, so its count can be short.", "Energies are from the valence-band top, and states are counted down to −12 eV, or −17 for Rb 4p. A shell may have gaps between its marks, so its centre is a mean and needn't be a level. Weight in a distant band can pull a mark far out, and the centre too.", "The shares of the highest filled and the lowest empty state are means over any states that are degenerate with them. Those within 0.3 eV can differ, since a flatter band nearby can outweigh that state.", "The rest of the states lies in shells that aren't named, such as most elements' outer s, or in no orbital, as between the atoms. Most metals' empty p shells aren't projected on, so their neighbours' counts and shares take in part of that weight.", "These states are calculated without spin–orbit coupling, which would split Rb 4p.", "The remaining notes are on the crystal's structure and ground state.", "r²SCAN can choose the wrong magnetic order, or give one to a crystal that really has none."], "caution": "The crystal's structure or ground state is in some doubt; see the notes after the results.", "structure": {"cell": {"a": 7.265, "b": 7.116, "c": 10.059}, "sites": [["Rb", "4c", 0.03, 0.25, 0.369], ["Pd", "4c", 0.2121, 0.25, 0.7354], ["Al", "4a", 0, 0, 0], ["F", "4c", 0.0365, 0.25, 0.0126], ["F", "4c", 0.4509, 0.25, 0.8595], ["F", "8d", 0.1252, 0.5047, 0.8459], ["F", "8d", 0.2126, 0.5346, 0.0893]], "relaxed_in": "r²SCAN", "starting_structure": "a calculated one from the Materials Project"}, "values": {"filled_shells": {"Rb 4p": {"electrons_per_atom": 6.0, "centre_eV": -9.11, "lower_mark_eV": -9.2, "upper_mark_eV": -9.1}, "Pd 4d": {"electrons_per_atom": 8.3, "centre_eV": -1.83, "lower_mark_eV": -5.2, "upper_mark_eV": -0.5}, "Al 3p": {"electrons_per_atom": 0.5, "centre_eV": -5.87, "lower_mark_eV": -7.6, "upper_mark_eV": -4.0}, "F 2p": {"electrons_per_atom": 5.7, "centre_eV": -4.21, "lower_mark_eV": -6.2, "upper_mark_eV": -2.6}}, "shares_within_0.3_eV_of_the_valence_band_top_percent": {"Pd 4d": 57, "F 2p": 39, "the rest": 4}, "shares_within_0.3_eV_of_the_conduction_band_bottom_percent": {"Pd 4d": 79, "F 2p": 18, "the rest": 3}, "shares_of_the_highest_filled_state_percent": {"Pd 4d": 59, "F 2p": 38, "the rest": 3}, "shares_of_the_lowest_empty_state_percent": {"Pd 4d": 79, "F 2p": 17, "the rest": 3}}, "ground_state": {"method": "r²SCAN", "program": "our DFT code", "energy_above_hull_meV_per_atom": 0, "magnetic_order": "antiferromagnetic"}, "notes_on_the_results": {"notes": ["The highest energy at which Rb 4p holds most of the states is −9.04 eV, and the next band begins 0.85 eV above that.", "The remaining notes are on the crystal's structure and ground state.", "Without a U, the gap in r²SCAN of a compound with moments on an open d shell can be several times too narrow."]}, "run_times": {"this_property": ["Our DFT code, r²SCAN single point with density of states (36 atoms, 48 k-points, 384-point k-mesh for the density of states, spin-polarised): 6.5 min on 16 vCPUs (AMD EPYC)."]}}